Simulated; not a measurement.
{"formula": "Zn2OS", "space_group": "I-42d", "property": "point defect", "of": {"defect": "interstitial H"}, "method": {"name": "DD-RSH-CAM supercell at one k-point, with the atoms held where r²SCAN left them after a search in PBEsol, and corrected for its size", "program": "VASP 6.6.1, with our DFT code for the band gap and the permittivities, and pydefect 0.10.1 for the correction", "known_error": "Hydrogen's levels were 0.13 eV from measured ones on average in eight semiconductors."}, "notes": ["Charges from +1 to −1 were calculated, in a supercell of 64 atoms whose images lie 9.9 Å apart. There, at one mean-value k-point, away from Γ, VASP relaxed eleven defect structures with PBEsol, and then, with r²SCAN, the best at each charge that the defect held. A relaxation stops, often at its first step in the second functional, once it is predicted to gain under 4 meV more in the first or 8 meV in the second, and that gain is counted. One that runs out of steps may have up to 50 meV left. The size correction (after Kumagai and Oba) uses a static permittivity of 9.4 to 9.7 by axis.", "Only its likeliest places were calculated, so a lower one may have been missed. Only the nearest neighbours are listed, so longer bonds may be left out.", "In our tests on nine oxides of Zn, Cd or main-group metals, DD-RSH-CAM's gap was always wider than the measured one, by 0.7 eV on average. So this gap may be too wide, and levels may lie nearer one edge or both than is given.", "The remaining notes are on the crystal's structure and ground state.", "The gap of an oxide of Zn, Cd, In or tetravalent Sn in r²SCAN is often half the real one."], "structure": {"cell": {"a": 4.958, "c": 9.901}, "sites": [["Zn", "8d", 0.1943, 0.25, 0.125], ["O", "4a", 0, 0, 0], ["S", "4b", 0, 0, 0.5]], "relaxed_in": "r²SCAN", "starting_structure": "a calculated one from the Open Quantum Materials Database"}, "values": {"host_band_gap_eV": 3.34, "stable_charges": [1, -1], "transition_levels": [{"charges": "+1/-1", "above_valence_band_eV": 3.19, "below_conduction_band_eV": 0.14}]}, "ground_state": {"method": "r²SCAN", "program": "our DFT code", "energy_above_hull_meV_per_atom": 65, "magnetic_order": "none"}, "notes_on_the_results": {"notes": ["VASP then ran DD-RSH-CAM on three of the defect's structures and on the perfect cell, with the atoms held. Those are the states that were stable in r²SCAN or might become so, and the hybrid hasn't tested any other charge. The valence-band top is the perfect cell's highest level, moved by r²SCAN's step from its k-point to the true top, and the gap of 3.3 eV is DD-RSH-CAM's by our DFT code. DD-RSH-CAM's share of exact exchange falls from 100% at short range to 19% at long range, which is the inverse of the crystal's electronic permittivity, and is half way between at 0.4 Å.", "As the Fermi level rises through the gap, the defect's charge goes from +1 to −1. (+1/−1) lies 3.19 eV above the valence-band top and 0.14 eV below the conduction-band bottom. It takes more than one electron at once (negative U), and there the charge 0 lies 0.11 eV higher by a hydrogen-like estimate.", "Counting from the valence-band top, the study from r²SCAN's energies, in HSE06's gap of 2.6 eV, has (+1/−1) at 2.53 eV. That puts (+1/−1) 0.03 eV below HSE06's conduction-band bottom.", "At a charge of +1, it has 1 O at 0.97 Å, and one Zn atom has moved 0.9 Å away from it. At a charge of −1, it has 2 Zn at 1.67 Å."]}, "run_times": {"this_property": ["Our DFT code, r²SCAN DFPT permittivity and Born charges with their ground state (8 atoms, 128 k-points, further k-points of its own for the field's response): 29 s on 4 vCPUs (AMD EPYC 9R45).", "Our DFT code, RPA@r²SCAN dielectric matrix at one q-point with its ground state (8 atoms, 9 k-points, 1,092 empty bands, 150 eV screening cutoff): 15 s on 16 vCPUs (AMD EPYC).", "Our DFT code, DD-RSH-CAM single point (8 atoms, 75 k-points): 17 s on 16 vCPUs (AMD EPYC).", "Our DFT code, DD-RSH-CAM's screened stand-in single point with band energies (8 atoms, 75 k-points, bands at 1 k-point): 22 s on 16 vCPUs (AMD EPYC).", "Our DFT code, r²SCAN single point (8 atoms, 75 k-points): 6 s on 4 vCPUs (Intel Xeon).", "Our DFT code, HSE06 single point with band energies (8 atoms, 75 k-points, bands at 1 k-point): 17 s on 16 vCPUs (AMD EPYC).", "Our DFT code, r²SCAN single point with band energies (8 atoms, 147 k-points, bands at 4 k-points): 8 s on 4 vCPUs (AMD EPYC).", "Our DFT code, r²SCAN DFPT Γ-point phonons, permittivity and Born charges with their ground state (8 atoms, 128 k-points, 432-point k-mesh for the density and further k-points of its own for the field's response): 28 s on 16 vCPUs (AMD EPYC).", "pydefect, finite-size charge corrections, 13 runs: 2 to 3 s each on 4 vCPUs, summing to 30 s.", "Its runs, timed or not, include those on the perfect crystal, and the semilocal search for the defect's structures."]}}